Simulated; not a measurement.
{"series": "Loss of NHiPr from MCl2(NHiPr) as a radical, in the gas", "what_changes": "the central atom, M", "about": "These values are gathered from the members' own records, and the series may have further members that aren't given here. A pair of members is compared in the methods that have both. The methods disagree on it if two put it in opposite orders, each by more than any stated margin, and it's otherwise too close to tell if one is within that margin. Signs are counted likewise. A percentage is null where the mean size is within the margin. Agreement between methods doesn't show that they're right.", "quantities": [{"quantity": "the reaction's enthalpy at 298 K, in kJ/mol", "methods_and_checks": ["Single points, in Gaussian bases, on PBE0-D3(BJ) structures, with shared vibrational and spin–orbit terms. CCSD(T) is in a triple-zeta basis, with MP2's correction to quadruple zeta. A member may never have been made. The check that follows covers only the members that are marked as within it. On 36 measured main-group bond enthalpies (nearly all to H, halogens or alkyls, and none of them to Ga or In), ωB97M-V is off by a mean of 10 kJ/mol (3.1%), and passes the marks that were set beforehand."], "members": [{"member": "BCl2(NHiPr)", "ωB97M-V": 557.6, "PBE0-D3(BJ)": 535.8, "r²SCAN-D4": 514.5, "ωB97M(2)": 558.3, "CCSD(T)": 549.0}, {"member": "AlCl2(NHiPr)", "ωB97M-V": 426.7, "PBE0-D3(BJ)": 400.6, "r²SCAN-D4": 393.7, "ωB97M(2)": 425.5, "CCSD(T)": 425.3}, {"member": "GaCl2(NHiPr)", "ωB97M-V": 336.4, "PBE0-D3(BJ)": 324.5, "r²SCAN-D4": 314.7, "ωB97M(2)": 348.8, "CCSD(T)": 351.3}, {"member": "InCl2(NHiPr)", "ωB97M-V": 265.4, "PBE0-D3(BJ)": 249.6, "r²SCAN-D4": 239.4, "ωB97M(2)": 272.8, "CCSD(T)": 270.2}], "agreement": {"margin": 4.0, "all methods": {"on_each_member's_sign": {"agree": 4, "disagree": 0}, "on_each_pair's_order": {"agree": 6, "disagree": 0}}, "PBE0-D3(BJ) against ωB97M-V": {"on_each_member's_sign": {"agree": 4, "disagree": 0}, "on_each_pair's_order": {"agree": 6, "disagree": 0}, "mean_difference": -18.9, "mean_absolute_difference_as_percent_of_the_mean_size": 4.8, "mean_absolute_difference_in_changes_between_members_as_percent_of_their_mean_size": 5.0}, "r²SCAN-D4 against ωB97M-V": {"on_each_member's_sign": {"agree": 4, "disagree": 0}, "on_each_pair's_order": {"agree": 6, "disagree": 0}, "mean_difference": -30.9, "mean_absolute_difference_as_percent_of_the_mean_size": 7.8, "mean_absolute_difference_in_changes_between_members_as_percent_of_their_mean_size": 7.4}, "ωB97M(2) against ωB97M-V": {"on_each_member's_sign": {"agree": 4, "disagree": 0}, "on_each_pair's_order": {"agree": 6, "disagree": 0}, "mean_difference": 4.83, "mean_absolute_difference_as_percent_of_the_mean_size": 1.4, "mean_absolute_difference_in_changes_between_members_as_percent_of_their_mean_size": 4.9}, "CCSD(T) against ωB97M-V": {"on_each_member's_sign": {"agree": 4, "disagree": 0}, "on_each_pair's_order": {"agree": 6, "disagree": 0}, "mean_difference": 2.43, "mean_absolute_difference_as_percent_of_the_mean_size": 1.9, "mean_absolute_difference_in_changes_between_members_as_percent_of_their_mean_size": 7.9}}}, {"quantity": "the length of the bond that breaks, in Å", "methods_and_checks": ["Relaxed in PBE0-D3(BJ), in the DFT code. On 33 measured gas-phase bond lengths, PBE0-D3(BJ) is off by a mean of 0.009 Å (0.5%), and passes the marks that were set beforehand."], "members": [{"member": "BCl2(NHiPr)", "PBE0-D3(BJ)": 1.382}, {"member": "AlCl2(NHiPr)", "PBE0-D3(BJ)": 1.746}, {"member": "GaCl2(NHiPr)", "PBE0-D3(BJ)": 1.78}, {"member": "InCl2(NHiPr)", "PBE0-D3(BJ)": 2.005}]}]}